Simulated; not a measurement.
{"material": "amorphous Be₀.₉Ba₀.₁O₀.₈₆N₀.₁ on monolayer MoSe₂", "family": "amorphous insulators on monolayer channels", "design": {"channel": "MoSe2", "host": "Be", "guest": "Ba", "share": 0.1, "nitrogen": 0.1}, "what": "one periodic stack of amorphous Be₀.₉Ba₀.₁O₀.₈₆N₀.₁ and monolayer MoSe₂, with two interfaces", "formula": "Ba9Be79Mo12H8N8O80Se24", "method": "A stack is periodic, with one perfect trigonal prismatic sheet of 12 formula units between the two faces of a film of the insulator. The film was melted and quenched alone by the learned potential PET-MAD, with every mass set to 25 u, and four hydrogens on each face, which extra anions balance (two H₂O in an oxide). Restraints kept it within 21 Å, the anions apart, and each hydrogen on an anion near its face. That potential, with D3's dispersion, laid the sheet on the film and set the stack's height. Then r²SCAN+rVV10 relaxed its atoms for up to about eight steps at Γ, and r²SCAN at one other k-point lined up the sheet and the film's middle by the potentials at their atoms. The insulator's edges are medians over 6 cells of the glass alone, which PET-MAD quenched and r²SCAN relaxed. They are from PBE0 with 1/ε∞ of exact exchange, in one snapshot of PET-MAD's zero-point and 300 K vibrations. The sheet is cut from the 2H crystal, as r²SCAN+rVV10 relaxes that. Its edges are the free sheet's in HSE06, each moved as spin–orbit coupling moves r²SCAN's. The code is our DFT code, but for the crystal, the spin–orbit shifts and the glass's ε∞, which are VASP's.", "check_against_measurements": {"summary": "This method failed its check, against 20 barriers for holes by photoemission on MoS₂ and WS₂ of one or more layers. A change of insulator was 1.31 eV off (root mean square), where 0.5 was allowed and predicting no change gives 1.28. The values were 1.0 eV off, and the worst, one each of TiO₂ and ZnO, 2.5 eV. Three changes of channel on silica were 0.95 eV off, against 0.57. Six conduction edges by internal photoemission were from 0.4 eV too low to 1.4 eV too high. These figures are from before hydrogen was tethered to the anions in the melt. The channel's gap, which the barrier for electrons subtracts, is unchecked, as are the density, the permittivity and the bonds.", "properties": {}}, "caveats": ["The barriers rest on the dipoles of the film's faces, which the potential and the assumed amount of hydrogen set, and the standard errors leave that out. The potential feels no long-range field, and nothing keeps a film unpolarised. So a stack's barriers are for the film's middle, between faces whose own can differ by 2 eV. An insulator that is grown on a sheet may meet it quite differently, and its screening of the sheet's gap isn't included.", "A stack has a gap if r²SCAN gives it over 0.3 eV at its one k-point. The others are averaged in, and the mean is unsound if they are the majority.", "By our own rule, a cell is partly crystallised if its cations' strongest Bragg peak is over half a perfect crystal's. Glassy ones have 0.15 to 0.4 of it, and some lie between.", "The hybrid's gaps of these glasses can miss those of real films by about 2 eV either way. Silica's is 9.9 eV against a measured 8.9 (Afanas'ev and Stesmans, 2000).", "The quick quench leaves defects in some films, such as molecules of water, or silicon with under four anions."], "this_stack": {"electron_barrier_ev": 3.067, "hole_barrier_ev": 1.794, "r2scan_gap_at_one_k_point_ev": 1.498}, "mean_of_all_stacks": {"electron_barrier_ev": 3.432, "hole_barrier_ev": 1.429, "percent_with_a_gap": 93.75}, "partly_crystallised": false, "strongest_bragg_peak_of_the_cations": 0.119, "closest_pair_across_without_hydrogen": {"atoms": "Se–Be", "angstrom": 2.86}, "hydrogens_on_no_anion": 0, "oxygens_with_two_or_more_hydrogens": 0, "quench_ps": 15.6, "structure_from_learned_potential": {"lattice_angstrom": [[11.46, 0.0, 0.0], [-5.73, 9.924, 0.0], [0.0, 0.0, 24.319]], "sites_fractional": [["Mo", 0.1614, 0.6836, 0.0649], ["Se", 0.8279, 0.3498, 0.9962], ["Se", 0.8281, 0.3484, 0.1331], ["Mo", 0.3275, 0.0163, 0.0643], ["Se", 0.9949, 0.6832, 0.9976], ["Se", 0.996, 0.6829, 0.1337], ["Mo", 0.1603, 0.1823, 0.0648], ["Se", 0.8271, 0.8489, 0.9992], ["Se", 0.8284, 0.8496, 0.1352], ["Mo", 0.3263, 0.5141, 0.0647], ["Se", 0.9923, 0.18, 0.9969], ["Se", 0.9955, 0.184, 0.1335], ["Mo", 0.4935, 0.8503, 0.0658], ["Se", 0.161, 0.5159, 0.9963], ["Se", 0.1593, 0.5154, 0.132], ["Mo", 0.4937, 0.3479, 0.0643], ["Se", 0.1591, 0.015, 0.9968], ["Se", 0.1618, 0.0169, 0.1325], ["Mo", 0.6612, 0.6835, 0.0666], ["Se", 0.3273, 0.3484, 0.9962], ["Se", 0.3274, 0.3476, 0.1326], ["Mo", 0.8279, 0.0163, 0.0664], ["Se", 0.4946, 0.6831, 0.9984], ["Se", 0.4909, 0.6814, 0.1329], ["Mo", 0.6622, 0.1839, 0.0644], ["Se", 0.3284, 0.8495, 0.9967], ["Se", 0.3264, 0.8511, 0.1335], ["Mo", 0.8308, 0.516, 0.0655], ["Se", 0.4948, 0.1825, 0.9958], ["Se", 0.4951, 0.1826, 0.1314], ["Mo", 0.9947, 0.8488, 0.066], ["Se", 0.6633, 0.5189, 0.9989], ["Se", 0.6615, 0.5132, 0.1323], ["Mo", 0.9933, 0.3482, 0.0645], ["Se", 0.6617, 0.015, 0.9978], ["Se", 0.6606, 0.0181, 0.1336], ["O", 0.2228, 0.8531, 0.7325], ["O", 0.7711, 0.5843, 0.7113], ["O", 0.9381, 0.5676, 0.5397], ["Be", 0.7761, 0.3773, 0.3914], ["Be", 0.8792, 0.1158, 0.6363], ["Be", 0.4924, 0.2311, 0.2588], ["Be", 0.9684, 0.1853, 0.5246], ["Be", 0.7971, 0.4734, 0.7297], ["Be", 0.9074, 0.591, 0.8209], ["O", 0.7885, 0.5645, 0.6023], ["Be", 0.9279, 0.8461, 0.7556], ["Be", 0.1951, 0.972, 0.7088], ["O", 0.6231, 0.297, 0.4044], ["N", 0.1541, 0.1863, 0.2665], ["N", 0.261, 0.4957, 0.5379], ["O", 0.6116, 0.5527, 0.7984], ["Be", 0.8313, 0.6354, 0.3194], ["Be", 0.3526, 0.8547, 0.6955], ["O", 0.1129, 0.1578, 0.3841], ["O", 0.3518, 0.1101, 0.241], ["O", 0.091, 0.9189, 0.2608], ["Be", 0.4399, 0.6846, 0.6551], ["Be", 0.4379, 0.5988, 0.421], ["O", 0.8958, 0.9865, 0.6314], ["O", 0.8439, 0.4153, 0.4512], ["O", 0.8231, 0.964, 0.8756], ["Be", 0.6857, 0.7711, 0.6957], ["O", 0.4633, 0.2017, 0.6873], ["O", 0.2456, 0.4697, 0.2574], ["O", 0.2756, 0.8199, 0.4115], ["Ba", 0.0417, 0.4586, 0.6084], ["Be", 0.1429, 0.7334, 0.8614], ["Be", 0.5464, 0.812, 0.4692], ["Be", 0.5732, 0.0319, 0.5133], ["Be", 0.9076, 0.8773, 0.3409], ["Be", 0.418, 0.3993, 0.6518], ["O", 0.4965, 0.0105, 0.3861], ["O", 0.8267, 0.7939, 0.4486], ["N", 0.8393, 0.7089, 0.8722], ["Be", 0.9844, 0.5415, 0.3368], ["O", 0.045, 0.9427, 0.7174], ["Be", 0.3613, 0.1215, 0.815], ["O", 0.5945, 0.4286, 0.8765], ["Be", 0.7223, 0.6423, 0.7556], ["Be", 0.3005, 0.2143, 0.2544], ["N", 0.9894, 0.6734, 0.3098], ["O", 0.7837, 0.4567, 0.7947], ["O", 0.4393, 0.9716, 0.6503], ["O", 0.405, 0.0113, 0.8219], ["Be", 0.923, 0.6688, 0.5794], ["O", 0.2606, 0.9023, 0.3143], ["Be", 0.1094, 0.0321, 0.7686], ["O", 0.3329, 0.3289, 0.5956], ["Be", 0.8111, 0.885, 0.4912], ["O", 0.8104, 0.1726, 0.6717], ["Be", 0.3948, 0.0865, 0.6412], ["Be", 0.1414, 0.7005, 0.4282], ["O", 0.1103, 0.5342, 0.359], ["O", 0.263, 0.0998, 0.7604], ["Be", 0.619, 0.8837, 0.5599], ["Be", 0.2272, 0.3992, 0.4877], ["Be", 0.2317, 0.2488, 0.853], ["Ba", 0.5739, 0.5789, 0.2543], ["O", 0.7236, 0.7295, 0.6406], ["N", 0.6542, 0.0362, 0.5694], ["O", 0.5687, 0.4477, 0.6476], ["O", 0.3551, 0.4009, 0.8378], ["O", 0.1149, 0.8494, 0.8784], ["Be", 0.714, 0.6966, 0.4059], ["O", 0.7259, 0.3461, 0.6911], ["Be", 0.4371, 0.3217, 0.8487], ["O", 0.0908, 0.9749, 0.4627], ["O", 0.1308, 0.5775, 0.4641], ["O", 0.4136, 0.1558, 0.5766], ["N", 0.5826, 0.8317, 0.2699], ["Ba", 0.4061, 0.3219, 0.3773], ["Be", 0.4246, 0.9027, 0.8544], ["Be", 0.9864, 0.8186, 0.841], ["O", 0.2357, 0.7169, 0.5573], ["O", 0.5541, 0.8932, 0.8649], ["O", 0.774, 0.794, 0.7479], ["O", 0.299, 0.7063, 0.6649], ["O", 0.7227, 0.507, 0.2944], ["Be", 0.0764, 0.0688, 0.5026], ["O", 0.2847, 0.7728, 0.8411], ["Be", 0.8675, 0.8415, 0.6279], ["O", 0.4723, 0.7482, 0.4143], ["Ba", 0.5838, 0.5676, 0.5442], ["O", 0.0121, 0.7039, 0.4431], ["Be", 0.1484, 0.4898, 0.4154], ["N", 0.856, 0.3877, 0.3374], ["Be", 0.0726, 0.7246, 0.7391], ["O", 0.4819, 0.8949, 0.4857], ["Be", 0.4299, 0.8698, 0.4223], ["O", 0.6209, 0.7034, 0.8838], ["Be", 0.0504, 0.0265, 0.2663], ["O", 0.0151, 0.2731, 0.3113], ["Be", 0.4627, 0.5305, 0.8086], ["Be", 0.6716, 0.3205, 0.4709], ["Be", 0.2453, 0.981, 0.2662], ["Be", 0.9106, 0.3257, 0.4583], ["Be", 0.5422, 0.1399, 0.4227], ["O", 0.37, 0.5253, 0.644], ["Be", 0.7791, 0.4492, 0.5639], ["O", 0.7789, 0.3145, 0.5895], ["O", 0.7468, 0.144, 0.8542], ["Be", 0.5372, 0.2321, 0.5374], ["O", 0.3158, 0.1786, 0.8657], ["O", 0.0369, 0.8916, 0.3695], ["Be", 0.293, 0.185, 0.5843], ["Be", 0.2258, 0.6079, 0.5175], ["O", 0.4406, 0.3335, 0.2719], ["Ba", 0.6286, 0.1328, 0.7586], ["O", 0.6448, 0.3877, 0.5236], ["Be", 0.0477, 0.1526, 0.3244], ["O", 0.082, 0.202, 0.8509], ["O", 0.0043, 0.9581, 0.8151], ["O", 0.4943, 0.2835, 0.7921], ["Ba", 0.2675, 0.9357, 0.5098], ["Be", 0.9703, 0.053, 0.8503], ["O", 0.9218, 0.0193, 0.5191], ["O", 0.1171, 0.2367, 0.487], ["O", 0.5396, 0.7331, 0.7039], ["Be", 0.1844, 0.6005, 0.7062], ["Be", 0.079, 0.2349, 0.4247], ["Be", 0.1102, 0.9561, 0.6109], ["Be", 0.1386, 0.317, 0.2721], ["Be", 0.3283, 0.9637, 0.3734], ["Be", 0.7142, 0.5818, 0.6524], ["Be", 0.7367, 0.3811, 0.2955], ["Be", 0.5415, 0.9604, 0.6154], ["O", 0.7806, 0.7299, 0.3455], ["Be", 0.1465, 0.0347, 0.4015], ["Be", 0.9845, 0.829, 0.4338], ["Be", 0.4736, 0.7507, 0.7553], ["O", 0.0136, 0.327, 0.4157], ["O", 0.3028, 0.0758, 0.398], ["Be", 0.0915, 0.8379, 0.3176], ["O", 0.2337, 0.0053, 0.6466], ["O", 0.4935, 0.7966, 0.6016], ["Be", 0.6706, 0.6038, 0.8623], ["Be", 0.633, 0.4187, 0.8076], ["Ba", 0.3231, 0.7177, 0.3093], ["Be", 0.5329, 0.7492, 0.855], ["Be", 0.9628, 0.5691, 0.4773], ["Be", 0.3872, 0.2415, 0.7339], ["O", 0.6575, 0.8233, 0.5098], ["Be", 0.334, 0.7513, 0.6025], ["Be", 0.7092, 0.0002, 0.8702], ["Ba", 0.1526, 0.471, 0.8295], ["Be", 0.9914, 0.0677, 0.5834], ["O", 0.6291, 0.2473, 0.2691], ["O", 0.9899, 0.2055, 0.5898], ["O", 0.1384, 0.0744, 0.5673], ["Be", 0.5883, 0.3355, 0.6719], ["Be", 0.7735, 0.8108, 0.8832], ["Be", 0.3214, 0.872, 0.7847], ["N", 0.5714, 0.1573, 0.4888], ["Be", 0.3024, 0.4435, 0.589], ["O", 0.4477, 0.6582, 0.8062], ["O", 0.9734, 0.7338, 0.7824], ["O", 0.5654, 0.5861, 0.4209], ["O", 0.2073, 0.4899, 0.7279], ["O", 0.8697, 0.2314, 0.5057], ["O", 0.9259, 0.9979, 0.3064], ["O", 0.2849, 0.4729, 0.4268], ["Ba", 0.7136, 0.1023, 0.3091], ["O", 0.049, 0.5938, 0.7134], ["O", 0.4335, 0.8588, 0.7502], ["Be", 0.9901, 0.3654, 0.3499], ["O", 0.3502, 0.3509, 0.7116], ["Be", 0.7601, 0.1925, 0.5523], ["Be", 0.767, 0.2688, 0.6506], ["O", 0.0227, 0.593, 0.8543], ["O", 0.9814, 0.8181, 0.5992], ["Be", 0.3002, 0.4492, 0.7025], ["H", 0.6765, 0.8508, 0.2815], ["H", 0.9869, 0.6571, 0.2684], ["H", 0.2619, 0.4723, 0.2184], ["H", 0.5943, 0.8553, 0.2289], ["H", 0.1876, 0.9417, 0.8783], ["H", 0.8351, 0.2127, 0.865], ["H", 0.8677, 0.6861, 0.9085], ["H", 0.6249, 0.3941, 0.9059]]}, "structure_after_r2scan": {"lattice_angstrom": [[11.46, 0.0, 0.0], [-5.73, 9.924, 0.0], [0.0, 0.0, 24.319]], "sites_fractional": [["Mo", 0.1645, 0.7053, 0.0667], ["Se", 0.8309, 0.3724, 0.9976], ["Se", 0.831, 0.3704, 0.1356], ["Mo", 0.3304, 0.0388, 0.066], ["Se", 0.9978, 0.7044, 0.9993], ["Se", 0.9986, 0.7047, 0.1361], ["Mo", 0.1626, 0.2036, 0.0662], ["Se", 0.8298, 0.8703, 0.0004], ["Se", 0.8313, 0.8715, 0.1367], ["Mo", 0.3292, 0.5366, 0.0665], ["Se", 0.9951, 0.2028, 0.9981], ["Se", 0.9983, 0.2055, 0.1355], ["Mo", 0.4966, 0.8717, 0.0678], ["Se", 0.1638, 0.5379, 0.9979], ["Se", 0.1623, 0.5375, 0.1346], ["Mo", 0.4969, 0.3707, 0.0657], ["Se", 0.1619, 0.0366, 0.9978], ["Se", 0.1646, 0.039, 0.1347], ["Mo", 0.663, 0.7051, 0.0681], ["Se", 0.3295, 0.3706, 0.9974], ["Se", 0.33, 0.3691, 0.1344], ["Mo", 0.8307, 0.038, 0.0678], ["Se", 0.4964, 0.7052, 0.9996], ["Se", 0.4935, 0.7022, 0.1355], ["Mo", 0.6651, 0.2058, 0.0662], ["Se", 0.3318, 0.8718, 0.9982], ["Se", 0.3296, 0.8731, 0.1357], ["Mo", 0.8325, 0.5379, 0.0675], ["Se", 0.4979, 0.2047, 0.9972], ["Se", 0.4985, 0.2055, 0.1334], ["Mo", 0.9975, 0.8707, 0.0676], ["Se", 0.6658, 0.541, 0.9999], ["Se", 0.6637, 0.5357, 0.1346], ["Mo", 0.9963, 0.3705, 0.0663], ["Se", 0.6641, 0.0367, 0.9991], ["Se", 0.6645, 0.0403, 0.1357], ["O", 0.2223, 0.8508, 0.7332], ["O", 0.7661, 0.5774, 0.7121], ["O", 0.9346, 0.5614, 0.5383], ["Be", 0.775, 0.3725, 0.3897], ["Be", 0.8829, 0.1129, 0.6366], ["Be", 0.4952, 0.2303, 0.2575], ["Be", 0.9686, 0.1808, 0.5237], ["Be", 0.7934, 0.4666, 0.7294], ["Be", 0.9125, 0.5823, 0.8183], ["O", 0.7862, 0.5575, 0.6025], ["Be", 0.9265, 0.8432, 0.757], ["Be", 0.1949, 0.9698, 0.7095], ["O", 0.6216, 0.2914, 0.4022], ["N", 0.1558, 0.1834, 0.2654], ["N", 0.2595, 0.4895, 0.5376], ["O", 0.6144, 0.5512, 0.8008], ["Be", 0.8399, 0.6324, 0.3126], ["Be", 0.3522, 0.8504, 0.6953], ["O", 0.1091, 0.1497, 0.3829], ["O", 0.3539, 0.1099, 0.2387], ["O", 0.0922, 0.9161, 0.258], ["Be", 0.4381, 0.6801, 0.6551], ["Be", 0.4369, 0.5916, 0.4172], ["O", 0.8972, 0.9817, 0.6319], ["O", 0.8411, 0.4087, 0.4499], ["O", 0.8212, 0.9649, 0.8771], ["Be", 0.6836, 0.7657, 0.696], ["O", 0.4605, 0.197, 0.6881], ["O", 0.2491, 0.4663, 0.26], ["O", 0.2745, 0.8125, 0.4091], ["Ba", 0.0394, 0.4536, 0.608], ["Be", 0.1427, 0.7293, 0.8623], ["Be", 0.544, 0.8044, 0.4679], ["Be", 0.5715, 0.0267, 0.5115], ["Be", 0.9086, 0.8722, 0.3386], ["Be", 0.4145, 0.393, 0.6526], ["O", 0.4954, 0.0051, 0.3848], ["O", 0.824, 0.789, 0.4446], ["N", 0.8382, 0.7133, 0.8757], ["Be", 0.9883, 0.5381, 0.3347], ["O", 0.0448, 0.9378, 0.7192], ["Be", 0.3617, 0.1183, 0.8164], ["O", 0.5977, 0.4255, 0.8786], ["Be", 0.7231, 0.6392, 0.7569], ["Be", 0.3035, 0.2136, 0.2539], ["N", 0.9993, 0.6709, 0.3064], ["O", 0.7844, 0.4509, 0.7946], ["O", 0.4398, 0.9682, 0.6507], ["O", 0.4041, 0.0076, 0.8224], ["Be", 0.9203, 0.6619, 0.5791], ["O", 0.2638, 0.9054, 0.3127], ["Be", 0.1089, 0.0276, 0.7704], ["O", 0.3257, 0.3195, 0.5976], ["Be", 0.8081, 0.8769, 0.4894], ["O", 0.814, 0.1718, 0.6709], ["Be", 0.3939, 0.0822, 0.6412], ["Be", 0.1402, 0.6932, 0.4266], ["O", 0.112, 0.5281, 0.3579], ["O", 0.2627, 0.0977, 0.7622], ["Be", 0.6147, 0.8764, 0.5581], ["Be", 0.2262, 0.3924, 0.4871], ["Be", 0.2342, 0.2461, 0.8562], ["Ba", 0.5735, 0.5813, 0.2623], ["O", 0.7211, 0.7236, 0.6408], ["N", 0.6512, 0.0295, 0.5677], ["O", 0.5653, 0.4414, 0.6469], ["O", 0.3585, 0.3987, 0.8406], ["O", 0.1141, 0.845, 0.8795], ["Be", 0.7146, 0.6892, 0.4012], ["O", 0.7231, 0.3402, 0.6905], ["Be", 0.4399, 0.3186, 0.8506], ["O", 0.0865, 0.9661, 0.4614], ["O", 0.1299, 0.5706, 0.4631], ["O", 0.4133, 0.1522, 0.5766], ["N", 0.5806, 0.8337, 0.2707], ["Ba", 0.3996, 0.3126, 0.3776], ["Be", 0.4238, 0.8999, 0.8552], ["Be", 0.9835, 0.8149, 0.843], ["O", 0.2343, 0.7123, 0.556], ["O", 0.5534, 0.8915, 0.8662], ["O", 0.773, 0.7905, 0.7482], ["O", 0.2967, 0.7022, 0.6646], ["O", 0.7357, 0.5094, 0.2829], ["Be", 0.0725, 0.0593, 0.5016], ["O", 0.2845, 0.7691, 0.842], ["Be", 0.8657, 0.8354, 0.6281], ["O", 0.4705, 0.7408, 0.4129], ["Ba", 0.5787, 0.5607, 0.5466], ["O", 0.0098, 0.6961, 0.4405], ["Be", 0.1487, 0.4837, 0.4145], ["N", 0.8571, 0.3855, 0.3357], ["Be", 0.0712, 0.7234, 0.7395], ["O", 0.4819, 0.8896, 0.4837], ["Be", 0.4294, 0.8632, 0.4201], ["O", 0.6178, 0.7005, 0.8864], ["Be", 0.0512, 0.023, 0.2644], ["O", 0.0144, 0.2682, 0.3105], ["Be", 0.4655, 0.5286, 0.8109], ["Be", 0.6688, 0.3156, 0.4691], ["Be", 0.247, 0.9807, 0.2638], ["Be", 0.91, 0.3215, 0.4577], ["Be", 0.5413, 0.1346, 0.4211], ["O", 0.3679, 0.5202, 0.644], ["Be", 0.7757, 0.4432, 0.5626], ["O", 0.7732, 0.3075, 0.5883], ["O", 0.7406, 0.1443, 0.8558], ["Be", 0.5367, 0.2275, 0.537], ["O", 0.3188, 0.1759, 0.8679], ["O", 0.0372, 0.8862, 0.3673], ["Be", 0.2895, 0.1769, 0.5851], ["Be", 0.2249, 0.6025, 0.5165], ["O", 0.4431, 0.3316, 0.2726], ["Ba", 0.627, 0.1268, 0.7577], ["O", 0.6418, 0.3839, 0.5218], ["Be", 0.0453, 0.1465, 0.3232], ["O", 0.0848, 0.1994, 0.8546], ["O", 0.0023, 0.9551, 0.8166], ["O", 0.4958, 0.281, 0.7935], ["Ba", 0.2703, 0.9349, 0.5065], ["Be", 0.9704, 0.0513, 0.8526], ["O", 0.9187, 0.0116, 0.5182], ["O", 0.1158, 0.2301, 0.4859], ["O", 0.5374, 0.7279, 0.7044], ["Be", 0.1823, 0.5976, 0.7065], ["Be", 0.0774, 0.2285, 0.4235], ["Be", 0.1087, 0.949, 0.6103], ["Be", 0.1398, 0.3143, 0.2727], ["Be", 0.3285, 0.9597, 0.3725], ["Be", 0.7122, 0.5756, 0.6527], ["Be", 0.7417, 0.3799, 0.2907], ["Be", 0.5402, 0.9554, 0.6146], ["O", 0.7846, 0.7221, 0.3411], ["Be", 0.1436, 0.0274, 0.4004], ["Be", 0.9823, 0.821, 0.4313], ["Be", 0.4719, 0.7455, 0.7561], ["O", 0.011, 0.3201, 0.4147], ["O", 0.3004, 0.0682, 0.3991], ["Be", 0.0948, 0.8358, 0.3152], ["O", 0.2322, 0.0031, 0.647], ["O", 0.4907, 0.7903, 0.6011], ["Be", 0.6723, 0.6033, 0.8652], ["Be", 0.635, 0.4159, 0.8089], ["Ba", 0.3174, 0.7159, 0.3054], ["Be", 0.5315, 0.7471, 0.8566], ["Be", 0.9593, 0.5631, 0.4759], ["Be", 0.386, 0.2388, 0.7351], ["O", 0.6543, 0.8141, 0.5088], ["Be", 0.3313, 0.744, 0.6015], ["Be", 0.7076, 0.0016, 0.8715], ["Ba", 0.1581, 0.4692, 0.831], ["Be", 0.9894, 0.0604, 0.5826], ["O", 0.6312, 0.2441, 0.2665], ["O", 0.9908, 0.1994, 0.589], ["O", 0.136, 0.0657, 0.5662], ["Be", 0.5854, 0.3296, 0.6715], ["Be", 0.7704, 0.8114, 0.8862], ["Be", 0.3209, 0.8683, 0.7852], ["N", 0.5682, 0.1522, 0.4874], ["Be", 0.2979, 0.4356, 0.5894], ["O", 0.4482, 0.6551, 0.8076], ["O", 0.9704, 0.7285, 0.784], ["O", 0.5641, 0.5778, 0.4122], ["O", 0.2066, 0.488, 0.7287], ["O", 0.8704, 0.2281, 0.5056], ["O", 0.926, 0.993, 0.3045], ["O", 0.2838, 0.4647, 0.426], ["Ba", 0.7163, 0.1013, 0.3092], ["O", 0.0473, 0.5924, 0.7139], ["O", 0.4319, 0.8536, 0.7506], ["Be", 0.9899, 0.3608, 0.3493], ["O", 0.35, 0.349, 0.7131], ["Be", 0.7586, 0.1863, 0.5517], ["Be", 0.7653, 0.2639, 0.6497], ["O", 0.0236, 0.5881, 0.8547], ["O", 0.9792, 0.8106, 0.5999], ["Be", 0.299, 0.4464, 0.703], ["H", 0.6789, 0.8572, 0.276], ["H", 0.998, 0.6541, 0.2649], ["H", 0.2818, 0.4642, 0.2236], ["H", 0.578, 0.8553, 0.23], ["H", 0.1875, 0.9371, 0.8793], ["H", 0.8272, 0.2164, 0.8669], ["H", 0.869, 0.6877, 0.9106], ["H", 0.6305, 0.3888, 0.9063]]}, "definitions": "The barrier for holes is the channel's valence edge less the insulator's, and that for electrons is the insulator's conduction edge less the channel's. By our own rule, the glass's valence edge passes over one filled level for every 20 anions, which in oxides usually puts it 0.2 to 0.7 eV under the highest, and with nitrogen can put it further. Its conduction edge passes over up to as many empty levels that are spread over fewer than ten atoms.", "run_times": ["r²SCAN and HSE06 on the channel in our DFT code, 2 runs (3 to 12 atoms): 10 to 58 s each on 16 vCPUs (AMD EPYC).", "melt, quench and vibrations of the glass with PET-MAD, 6 runs (143 atoms): 3,518 to 4,256 s each on 4 vCPUs (AMD EPYC).", "r²SCAN relaxation of the glass in our DFT code, 6 runs (143 atoms): 93 to 557 s each on 16 vCPUs (AMD EPYC, Intel Xeon).", "levels of the glass in our DFT code, once with HSE06 and twice with dielectric-dependent PBE0, 6 runs (143 atoms): 152 to 284 s each on 16 vCPUs (AMD EPYC, Intel Xeon).", "melt and quench of the film with PET-MAD, 16 runs (184 atoms): 2,862 to 7,077 s each on 4 vCPUs (AMD EPYC).", "relaxation of the sheet on the film with PET-MAD and D3, 16 runs (220 atoms): 398 to 995 s each on 4 vCPUs (AMD EPYC, Intel Xeon).", "r²SCAN+rVV10 relaxation of the stack in our DFT code, 16 runs (220 atoms): 69 to 180 s each on 16 vCPUs (AMD EPYC, Intel Xeon)."]}